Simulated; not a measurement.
{"formula": "Al4V2O9", "space_group": "P-3c1", "property": "orbital make-up of the electronic states", "method": {"name": "r²SCAN+U (U = 1 eV on V), with Löwdin's projections of the states", "program": "our DFT code", "known_error": "In our tests on eleven compounds of Cr to Ni, VASP's U, which acts on other orbitals than our DFT code's, gave the d states 1 to 9 points more of the valence edge, in one made the lowest empty state another band's, and moved the d states' centre up by up to 0.4 eV and the anion's p down by up to 0.6 in the five where those were compared, while another choice of orbitals often changes a share by 10 to 60% of itself."}, "notes": ["Our DFT code projects the states on free atoms' orbitals, made orthogonal by Löwdin's method, and our own script averages over energy, so counts and shares are approximate.", "A shell's centre is the mean energy of the middle 80% of its filled states, over all its element's atoms, and its marks are the means around their 10% and 90% points. Its count includes its share of the bonds, so a formally empty shell has one too.", "What a shell has below the lowest energy that is counted, as in the 2s bands of N, O and F, is left out, so its count can be short.", "Energies are from the valence-band top, and states are counted down to −12 eV. A shell may have gaps between its marks, so its centre is a mean and needn't be a level. Weight in a distant band can pull a mark far out, and the centre too.", "The U lowers the filled states of the shell that it acts on and raises the empty ones, so these figures depend on its size.", "The shares of the highest filled and the lowest empty state are means over any states that are degenerate with them. Those within 0.3 eV can differ, since a flatter band nearby can outweigh that state.", "The rest of the states lies in shells that aren't named, such as most elements' outer s, or in no orbital, as between the atoms. Most metals' empty p shells aren't projected on, so their neighbours' counts and shares take in part of that weight.", "The remaining notes are on the crystal's structure and ground state.", "In our tests on oxides, the gap in r²SCAN with a U missed measured ones by 0.5 eV on average, and was about as often too wide as too narrow.", "r²SCAN+U can choose the wrong magnetic order, or give one to a crystal that really has none."], "caution": "The crystal's structure or ground state is in some doubt; see the notes after the results.", "values": {"filled_shells": {"Al 3p": {"electrons_per_atom": 0.7, "centre_eV": -5.86, "lower_mark_eV": -7.5, "upper_mark_eV": -3.6}, "V 3d": {"electrons_per_atom": 3.1, "centre_eV": -2.36, "lower_mark_eV": -6.5, "upper_mark_eV": -0.2}, "O 2p": {"electrons_per_atom": 5.1, "centre_eV": -4.59, "lower_mark_eV": -7.3, "upper_mark_eV": -2.7}}, "shares_within_0.3_eV_of_the_valence_band_top_percent": {"V 3d": 76, "O 2p": 20, "Al 3p": 1, "the rest": 2}, "shares_within_0.3_eV_of_the_conduction_band_bottom_percent": {"V 3d": 82, "O 2p": 15, "the rest": 3}, "shares_of_the_highest_filled_state_percent": {"V 3d": 74, "O 2p": 24, "Al 3p": 1, "the rest": 1}, "shares_of_the_lowest_empty_state_percent": {"V 3d": 83, "O 2p": 12, "the rest": 4}}, "structure": {"cell": {"a": 4.873, "c": 13.247}, "sites": [["Al", "4d", "1/3", "2/3", 0.018], ["Al", "4d", "1/3", "2/3", 0.3158], ["V", "4c", 0, 0, 0.1458], ["O", "6f", 0.3191, 0, 0.25], ["O", "12g", 0.027, 0.3766, 0.9185]], "relaxed_in": "r²SCAN+U (U = 1 eV on V)", "starting_structure": "a calculated one from the Alexandria database"}, "ground_state": {"method": "r²SCAN+U", "program": "our DFT code", "energy_above_hull_meV_per_atom": 36, "magnetic_order": "antiferromagnetic"}, "notes_on_the_results": {"notes": ["The remaining notes are on the crystal's structure and ground state.", "The electrons with a U may settle in several states, and this is the lowest that a search found in this cell."]}, "run_times": {"this_property": ["Our DFT code, r²SCAN+U single point with density of states (60 atoms, 45 k-points, 420-point k-mesh for the density of states, spin-polarised): 2.8 min on 16 vCPUs (AMD EPYC)."]}}